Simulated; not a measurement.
{"material": "amorphous Al₁O₀.₃₃N₀.₇₈ on monolayer WS₂", "family": "amorphous insulators on monolayer channels", "design": {"channel": "WS2", "host": "Al", "guest": null, "share": 0.4, "nitrogen": 0.7}, "what": "one periodic stack of amorphous Al₁O₀.₃₃N₀.₇₈ and monolayer WS₂, with two interfaces", "formula": "Al72W12H8N58O25S24", "method": "A stack is periodic, with one perfect trigonal prismatic sheet of 12 formula units between the two faces of a film of the insulator. The film was melted and quenched alone by the learned potential PET-MAD, with every mass set to 25 u, and four hydrogens on each face, which extra anions balance (two H₂O in an oxide). Restraints kept it within 21 Å, the anions apart, and each hydrogen on an anion near its face. That potential, with D3's dispersion, laid the sheet on the film and set the stack's height. Then r²SCAN+rVV10 relaxed its atoms for up to about eight steps at Γ, and r²SCAN at one other k-point lined up the sheet and the film's middle by the potentials at their atoms. The insulator's edges are medians over 6 cells of the glass alone, which PET-MAD quenched and r²SCAN relaxed. They are from PBE0 with 1/ε∞ of exact exchange, in one snapshot of PET-MAD's zero-point and 300 K vibrations. The sheet is cut from the 2H crystal, as r²SCAN+rVV10 relaxes that. Its edges are the free sheet's in HSE06, each moved as spin–orbit coupling moves r²SCAN's. The code is our DFT code, but for the crystal, the spin–orbit shifts and the glass's ε∞, which are VASP's.", "check_against_measurements": {"summary": "This method failed its check, against 20 barriers for holes by photoemission on MoS₂ and WS₂ of one or more layers. A change of insulator was 1.31 eV off (root mean square), where 0.5 was allowed and predicting no change gives 1.28. The values were 1.0 eV off, and the worst, one each of TiO₂ and ZnO, 2.5 eV. Three changes of channel on silica were 0.95 eV off, against 0.57. Six conduction edges by internal photoemission were from 0.4 eV too low to 1.4 eV too high. These figures are from before hydrogen was tethered to the anions in the melt. The channel's gap, which the barrier for electrons subtracts, is unchecked, as are the density, the permittivity and the bonds.", "properties": {}}, "caveats": ["The barriers rest on the dipoles of the film's faces, which the potential and the assumed amount of hydrogen set, and the standard errors leave that out. The potential feels no long-range field, and nothing keeps a film unpolarised. So a stack's barriers are for the film's middle, between faces whose own can differ by 2 eV. An insulator that is grown on a sheet may meet it quite differently, and its screening of the sheet's gap isn't included.", "A stack has a gap if r²SCAN gives it over 0.3 eV at its one k-point. The others are averaged in, and the mean is unsound if they are the majority.", "By our own rule, a cell is partly crystallised if its cations' strongest Bragg peak is over half a perfect crystal's. Glassy ones have 0.15 to 0.4 of it, and some lie between.", "The hybrid's gaps of these glasses can miss those of real films by about 2 eV either way. Silica's is 9.9 eV against a measured 8.9 (Afanas'ev and Stesmans, 2000).", "The quick quench leaves defects in some films, such as molecules of water, or silicon with under four anions."], "this_stack": {"electron_barrier_ev": 1.202, "hole_barrier_ev": 1.069, "r2scan_gap_at_one_k_point_ev": 1.488}, "mean_of_all_stacks": {"electron_barrier_ev": 1.183, "hole_barrier_ev": 1.091, "percent_with_a_gap": 100.0}, "partly_crystallised": false, "strongest_bragg_peak_of_the_cations": 0.404, "closest_pair_across_without_hydrogen": {"atoms": "S–O", "angstrom": 2.81}, "hydrogens_on_no_anion": 0, "quench_ps": 14.7, "structure_from_learned_potential": {"lattice_angstrom": [[10.97, 0.0, 0.0], [-5.485, 9.5, 0.0], [0.0, 0.0, 26.123]], "sites_fractional": [["W", 0.138, 0.656, 0.0643], ["S", 0.806, 0.3247, 0.0037], ["S", 0.8042, 0.3227, 0.1232], ["W", 0.3046, 0.9891, 0.0644], ["S", 0.972, 0.6567, 0.0041], ["S", 0.9705, 0.6551, 0.1242], ["W", 0.1383, 0.1562, 0.0646], ["S", 0.8072, 0.8232, 0.0046], ["S", 0.805, 0.8245, 0.1239], ["W", 0.3038, 0.4893, 0.0652], ["S", 0.9732, 0.1569, 0.0038], ["S", 0.9705, 0.1559, 0.1239], ["W", 0.4706, 0.8226, 0.0633], ["S", 0.1391, 0.4896, 0.0046], ["S", 0.1366, 0.4891, 0.1247], ["W", 0.4716, 0.3231, 0.0643], ["S", 0.1383, 0.9895, 0.0047], ["S", 0.1388, 0.9901, 0.1245], ["W", 0.6386, 0.6576, 0.0638], ["S", 0.3055, 0.3242, 0.0053], ["S", 0.3057, 0.323, 0.1246], ["W", 0.8062, 0.9904, 0.0632], ["S", 0.4691, 0.6539, 0.005], ["S", 0.473, 0.6584, 0.124], ["W", 0.6383, 0.1574, 0.0627], ["S", 0.3041, 0.8226, 0.0039], ["S", 0.3057, 0.8226, 0.1242], ["W", 0.8054, 0.4902, 0.0638], ["S", 0.4699, 0.1564, 0.0039], ["S", 0.4731, 0.157, 0.1236], ["W", 0.9727, 0.8231, 0.0647], ["S", 0.6369, 0.4895, 0.0046], ["S", 0.639, 0.4921, 0.123], ["W", 0.972, 0.3229, 0.0639], ["S", 0.6384, 0.9887, 0.003], ["S", 0.6383, 0.9917, 0.1214], ["N", 0.9132, 0.5384, 0.6476], ["Al", 0.7238, 0.3938, 0.8685], ["Al", 0.559, 0.7521, 0.7096], ["N", 0.2029, 0.17, 0.8874], ["Al", 0.9382, 0.4046, 0.4255], ["N", 0.248, 0.8631, 0.5604], ["N", 0.045, 0.8168, 0.8535], ["Al", 0.5827, 0.0143, 0.2626], ["Al", 0.0873, 0.0496, 0.459], ["O", 0.7252, 0.0997, 0.4956], ["O", 0.8149, 0.2926, 0.8811], ["N", 0.4213, 0.7122, 0.543], ["Al", 0.4577, 0.8945, 0.7903], ["Al", 0.7764, 0.896, 0.6554], ["Al", 0.3677, 0.0739, 0.7357], ["N", 0.7866, 0.2145, 0.4081], ["O", 0.5242, 0.0605, 0.3772], ["O", 0.0862, 0.544, 0.5564], ["Al", 0.046, 0.1434, 0.8538], ["Al", 0.5654, 0.4114, 0.7101], ["O", 0.9089, 0.0525, 0.6275], ["Al", 0.4278, 0.7147, 0.4639], ["N", 0.7357, 0.4476, 0.3333], ["O", 0.1063, 0.897, 0.4582], ["Al", 0.1472, 0.7213, 0.8446], ["Al", 0.9221, 0.5374, 0.5777], ["N", 0.9167, 0.7044, 0.7408], ["N", 0.5786, 0.5844, 0.7302], ["Al", 0.0239, 0.3223, 0.7661], ["Al", 0.7492, 0.3649, 0.2725], ["N", 0.2922, 0.4, 0.368], ["O", 0.0842, 0.7343, 0.256], ["Al", 0.5603, 0.0227, 0.6693], ["N", 0.0396, 0.1992, 0.7188], ["N", 0.9958, 0.2473, 0.3246], ["Al", 0.2452, 0.7029, 0.5347], ["Al", 0.7475, 0.7031, 0.5732], ["N", 0.2427, 0.3777, 0.5465], ["Al", 0.2722, 0.8959, 0.4517], ["O", 0.72, 0.5465, 0.893], ["N", 0.8937, 0.5251, 0.8307], ["O", 0.0691, 0.8373, 0.6303], ["O", 0.9745, 0.9618, 0.2774], ["N", 0.7731, 0.7079, 0.2632], ["Al", 0.7967, 0.1501, 0.3412], ["N", 0.2276, 0.7079, 0.6725], ["O", 0.5757, 0.0339, 0.5748], ["Al", 0.3926, 0.9079, 0.3454], ["Al", 0.5984, 0.0568, 0.4397], ["O", 0.3026, 0.0789, 0.8048], ["O", 0.6581, 0.3928, 0.2248], ["N", 0.3983, 0.9105, 0.2757], ["N", 0.1011, 0.0592, 0.3801], ["Al", 0.244, 0.86, 0.6382], ["N", 0.2543, 0.8175, 0.7895], ["O", 0.5775, 0.5499, 0.5663], ["O", 0.9365, 0.4486, 0.256], ["Al", 0.4959, 0.6029, 0.7901], ["O", 0.7962, 0.747, 0.6391], ["N", 0.3959, 0.0318, 0.6568], ["Al", 0.9018, 0.5641, 0.3705], ["N", 0.2434, 0.572, 0.2781], ["O", 0.9277, 0.2193, 0.5563], ["Al", 0.4733, 0.4791, 0.4031], ["Al", 0.1236, 0.9347, 0.7888], ["Al", 0.0645, 0.4362, 0.2952], ["Al", 0.7686, 0.132, 0.8475], ["Al", 0.5625, 0.8542, 0.5812], ["Al", 0.6078, 0.2565, 0.3607], ["N", 0.0577, 0.5079, 0.3669], ["Al", 0.7647, 0.7261, 0.7537], ["O", 0.5932, 0.401, 0.4931], ["Al", 0.0909, 0.3847, 0.5717], ["Al", 0.7322, 0.9183, 0.4881], ["Al", 0.359, 0.2039, 0.8527], ["Al", 0.781, 0.5001, 0.4944], ["Al", 0.9371, 0.2077, 0.6616], ["N", 0.7191, 0.7259, 0.8244], ["N", 0.6756, 0.9346, 0.233], ["N", 0.8308, 0.1748, 0.7808], ["Al", 0.2474, 0.4802, 0.859], ["N", 0.7343, 0.8656, 0.5548], ["Al", 0.0728, 0.534, 0.6706], ["Al", 0.0682, 0.8517, 0.5608], ["Al", 0.4443, 0.2347, 0.4704], ["N", 0.0567, 0.4983, 0.7427], ["N", 0.4756, 0.295, 0.3963], ["Al", 0.7212, 0.6138, 0.3266], ["Al", 0.9695, 0.7908, 0.2794], ["N", 0.4158, 0.5358, 0.4639], ["N", 0.9191, 0.0313, 0.4779], ["Al", 0.4077, 0.2002, 0.6367], ["Al", 0.2363, 0.3706, 0.4746], ["O", 0.0119, 0.0242, 0.8009], ["Al", 0.2422, 0.6847, 0.7415], ["N", 0.6823, 0.1859, 0.2973], ["Al", 0.3715, 0.5795, 0.3288], ["Al", 0.248, 0.7392, 0.2624], ["O", 0.0826, 0.0264, 0.55], ["N", 0.7663, 0.373, 0.553], ["Al", 0.7797, 0.8855, 0.271], ["N", 0.5937, 0.9552, 0.847], ["Al", 0.8926, 0.1748, 0.4591], ["Al", 0.8578, 0.6726, 0.8482], ["Al", 0.9301, 0.7125, 0.6694], ["Al", 0.2798, 0.2224, 0.3883], ["N", 0.4413, 0.0545, 0.475], ["Al", 0.6049, 0.8103, 0.3737], ["Al", 0.7454, 0.1939, 0.5549], ["N", 0.4149, 0.2029, 0.5581], ["N", 0.0611, 0.3396, 0.4483], ["Al", 0.7048, 0.2017, 0.7416], ["N", 0.4327, 0.7202, 0.7622], ["Al", 0.217, 0.6788, 0.3934], ["Al", 0.8951, 0.527, 0.7584], ["N", 0.7196, 0.3804, 0.7343], ["N", 0.5867, 0.3637, 0.6409], ["N", 0.2582, 0.7185, 0.4635], ["Al", 0.5941, 0.603, 0.8826], ["N", 0.4221, 0.5031, 0.8492], ["Al", 0.1882, 0.1657, 0.699], ["N", 0.88, 0.5252, 0.4386], ["N", 0.597, 0.8693, 0.4409], ["N", 0.2587, 0.2153, 0.4634], ["Al", 0.9233, 0.0408, 0.5574], ["Al", 0.7117, 0.871, 0.8655], ["O", 0.1733, 0.004, 0.7242], ["N", 0.5856, 0.8612, 0.6513], ["N", 0.2274, 0.8521, 0.38], ["Al", 0.8973, 0.0479, 0.7565], ["Al", 0.2437, 0.2067, 0.567], ["N", 0.8879, 0.6725, 0.5447], ["N", 0.7657, 0.8828, 0.7263], ["Al", 0.4257, 0.5436, 0.538], ["Al", 0.9897, 0.4333, 0.859], ["Al", 0.1107, 0.3569, 0.3786], ["O", 0.8607, 0.0479, 0.8746], ["O", 0.6293, 0.7546, 0.9151], ["N", 0.2441, 0.2057, 0.6351], ["N", 0.0798, 0.3273, 0.835], ["N", 0.4016, 0.7392, 0.3661], ["Al", 0.9806, 0.0648, 0.3318], ["Al", 0.0743, 0.8752, 0.3856], ["Al", 0.749, 0.3668, 0.6621], ["N", 0.7542, 0.1936, 0.6673], ["N", 0.5422, 0.2597, 0.8635], ["Al", 0.5848, 0.3772, 0.5675], ["N", 0.9242, 0.7351, 0.3494], ["N", 0.1644, 0.5835, 0.8757], ["N", 0.5269, 0.0436, 0.744], ["O", 0.3978, 0.2527, 0.7219], ["O", 0.0565, 0.3807, 0.6378], ["N", 0.7675, 0.9608, 0.3378], ["Al", 0.4168, 0.0353, 0.5473], ["N", 0.5729, 0.6261, 0.3555], ["H", 0.606, 0.3234, 0.1991], ["H", 0.7223, 0.6462, 0.2325], ["H", 0.6317, 0.8781, 0.2009], ["H", 0.9791, 0.5506, 0.2473], ["H", 0.5397, 0.9326, 0.881], ["H", 0.0734, 0.8912, 0.8815], ["H", 0.5377, 0.1657, 0.8565], ["H", 0.2174, 0.2074, 0.9237]]}, "structure_after_r2scan": {"lattice_angstrom": [[10.97, 0.0, 0.0], [-5.485, 9.5, 0.0], [0.0, 0.0, 26.123]], "sites_fractional": [["W", 0.1104, 0.7013, 0.0655], ["S", 0.778, 0.3694, 0.0045], ["S", 0.7783, 0.3685, 0.1244], ["W", 0.2774, 0.035, 0.0657], ["S", 0.9443, 0.7022, 0.0052], ["S", 0.9433, 0.7002, 0.1257], ["W", 0.1105, 0.2014, 0.0659], ["S", 0.7793, 0.8698, 0.0061], ["S", 0.7789, 0.8686, 0.1254], ["W", 0.2773, 0.5359, 0.0658], ["S", 0.9448, 0.2013, 0.0052], ["S", 0.9441, 0.2023, 0.1259], ["W", 0.4438, 0.8684, 0.0652], ["S", 0.1112, 0.5354, 0.0054], ["S", 0.1101, 0.5349, 0.1258], ["W", 0.4437, 0.3685, 0.0656], ["S", 0.1102, 0.0342, 0.006], ["S", 0.1113, 0.0351, 0.1262], ["W", 0.6108, 0.7027, 0.0654], ["S", 0.2768, 0.369, 0.0057], ["S", 0.2773, 0.3687, 0.1258], ["W", 0.7783, 0.0357, 0.0657], ["S", 0.4436, 0.7016, 0.0054], ["S", 0.4442, 0.7026, 0.1258], ["W", 0.6108, 0.2025, 0.0645], ["S", 0.277, 0.8684, 0.0052], ["S", 0.2772, 0.8677, 0.1256], ["W", 0.7771, 0.5351, 0.065], ["S", 0.4428, 0.2018, 0.0051], ["S", 0.445, 0.2021, 0.1254], ["W", 0.9448, 0.8683, 0.0659], ["S", 0.609, 0.5354, 0.0056], ["S", 0.6112, 0.536, 0.1253], ["W", 0.9446, 0.3684, 0.065], ["S", 0.6114, 0.0348, 0.0049], ["S", 0.6104, 0.0371, 0.1249], ["N", 0.9193, 0.5261, 0.6474], ["Al", 0.7317, 0.3802, 0.8707], ["Al", 0.5661, 0.7398, 0.7097], ["N", 0.2113, 0.1585, 0.888], ["Al", 0.9447, 0.3961, 0.4244], ["N", 0.2548, 0.8533, 0.56], ["N", 0.0525, 0.8036, 0.8538], ["Al", 0.5863, 0.0092, 0.261], ["Al", 0.0937, 0.0413, 0.4572], ["O", 0.7325, 0.0897, 0.4941], ["O", 0.8245, 0.2805, 0.883], ["N", 0.4273, 0.7019, 0.5424], ["Al", 0.4665, 0.8827, 0.7908], ["Al", 0.7835, 0.8854, 0.6556], ["Al", 0.3746, 0.061, 0.7362], ["N", 0.7929, 0.2065, 0.4072], ["O", 0.5316, 0.0517, 0.3758], ["O", 0.0928, 0.5334, 0.5558], ["Al", 0.0541, 0.1315, 0.8542], ["Al", 0.5725, 0.3994, 0.7105], ["O", 0.9137, 0.0419, 0.6271], ["Al", 0.4345, 0.7051, 0.4643], ["N", 0.7414, 0.4409, 0.3332], ["O", 0.113, 0.8895, 0.4562], ["Al", 0.1586, 0.7118, 0.8451], ["Al", 0.9285, 0.5265, 0.5774], ["N", 0.9241, 0.6923, 0.7408], ["N", 0.5871, 0.5742, 0.7302], ["Al", 0.0306, 0.3104, 0.7667], ["Al", 0.7514, 0.3599, 0.2715], ["N", 0.2979, 0.3919, 0.3657], ["O", 0.088, 0.7277, 0.2539], ["Al", 0.5675, 0.011, 0.6708], ["N", 0.0466, 0.188, 0.7192], ["N", 0.0001, 0.2394, 0.3228], ["Al", 0.251, 0.6931, 0.5338], ["Al", 0.7536, 0.6931, 0.5727], ["N", 0.2491, 0.366, 0.5462], ["Al", 0.2777, 0.8867, 0.4504], ["O", 0.7275, 0.5333, 0.8949], ["N", 0.8973, 0.5099, 0.8315], ["O", 0.0764, 0.8246, 0.6304], ["O", 0.978, 0.9543, 0.2755], ["N", 0.7763, 0.7009, 0.2618], ["Al", 0.8013, 0.1437, 0.3397], ["N", 0.2347, 0.6955, 0.6727], ["O", 0.5825, 0.0241, 0.5733], ["Al", 0.3985, 0.8995, 0.3441], ["Al", 0.6047, 0.0481, 0.4383], ["O", 0.3098, 0.0662, 0.8053], ["O", 0.6569, 0.3912, 0.2256], ["N", 0.402, 0.9039, 0.2743], ["N", 0.1063, 0.0515, 0.3782], ["Al", 0.2518, 0.8484, 0.6386], ["N", 0.2636, 0.8058, 0.7898], ["O", 0.5838, 0.5387, 0.5659], ["O", 0.938, 0.4409, 0.2547], ["Al", 0.5069, 0.5923, 0.791], ["O", 0.8038, 0.7373, 0.6385], ["N", 0.4034, 0.0201, 0.6578], ["Al", 0.9081, 0.557, 0.3697], ["N", 0.2465, 0.5638, 0.2763], ["O", 0.934, 0.209, 0.5556], ["Al", 0.4773, 0.471, 0.4014], ["Al", 0.13, 0.9229, 0.7893], ["Al", 0.0674, 0.4285, 0.2939], ["Al", 0.7771, 0.1199, 0.849], ["Al", 0.569, 0.8447, 0.5809], ["Al", 0.6118, 0.2488, 0.3591], ["N", 0.0629, 0.4992, 0.3656], ["Al", 0.7728, 0.7148, 0.7541], ["O", 0.5999, 0.3896, 0.4922], ["Al", 0.097, 0.374, 0.5714], ["Al", 0.7378, 0.91, 0.4871], ["Al", 0.3674, 0.1919, 0.853], ["Al", 0.7878, 0.4904, 0.4938], ["Al", 0.9439, 0.1965, 0.662], ["N", 0.7253, 0.7113, 0.8251], ["N", 0.6798, 0.9308, 0.231], ["N", 0.8385, 0.163, 0.782], ["Al", 0.2561, 0.4695, 0.859], ["N", 0.7406, 0.8558, 0.5538], ["Al", 0.0792, 0.522, 0.6708], ["Al", 0.0748, 0.8416, 0.5613], ["Al", 0.4505, 0.2263, 0.4684], ["N", 0.0625, 0.4862, 0.743], ["N", 0.4806, 0.2867, 0.3944], ["Al", 0.7269, 0.6067, 0.3256], ["Al", 0.9728, 0.7835, 0.2775], ["N", 0.421, 0.5258, 0.4631], ["N", 0.9255, 0.0216, 0.4768], ["Al", 0.415, 0.1884, 0.6371], ["Al", 0.2418, 0.3596, 0.4742], ["O", 0.0198, 0.0126, 0.8011], ["Al", 0.2505, 0.6724, 0.7418], ["N", 0.6858, 0.1808, 0.2959], ["Al", 0.3754, 0.5708, 0.3265], ["Al", 0.2512, 0.7319, 0.2617], ["O", 0.0888, 0.0164, 0.5503], ["N", 0.7731, 0.363, 0.5517], ["Al", 0.7826, 0.8787, 0.2692], ["N", 0.6024, 0.9429, 0.8476], ["Al", 0.899, 0.1651, 0.4572], ["Al", 0.8642, 0.6586, 0.8494], ["Al", 0.9362, 0.7002, 0.6693], ["Al", 0.2849, 0.2147, 0.3866], ["N", 0.4472, 0.0458, 0.4737], ["Al", 0.6087, 0.8017, 0.3722], ["Al", 0.7519, 0.1837, 0.5531], ["N", 0.4207, 0.1922, 0.5584], ["N", 0.0676, 0.3298, 0.4465], ["Al", 0.7127, 0.1904, 0.7428], ["N", 0.441, 0.7079, 0.7627], ["Al", 0.2237, 0.6705, 0.3923], ["Al", 0.9012, 0.5146, 0.7592], ["N", 0.7259, 0.3686, 0.7349], ["N", 0.5941, 0.352, 0.6409], ["N", 0.2657, 0.7102, 0.4624], ["Al", 0.6009, 0.5885, 0.884], ["N", 0.43, 0.4903, 0.8496], ["Al", 0.1974, 0.1558, 0.7001], ["N", 0.8887, 0.5186, 0.438], ["N", 0.602, 0.8597, 0.4397], ["N", 0.2652, 0.2063, 0.461], ["Al", 0.9294, 0.0308, 0.5569], ["Al", 0.7182, 0.857, 0.8663], ["O", 0.1801, 0.9923, 0.7247], ["N", 0.5928, 0.8504, 0.6513], ["N", 0.2335, 0.8437, 0.3787], ["Al", 0.9048, 0.0364, 0.757], ["Al", 0.2503, 0.1961, 0.5685], ["N", 0.8951, 0.6625, 0.5444], ["N", 0.7729, 0.8716, 0.7265], ["Al", 0.4321, 0.5329, 0.5373], ["Al", 0.9973, 0.4218, 0.8594], ["Al", 0.1167, 0.3486, 0.3767], ["O", 0.8686, 0.0338, 0.8753], ["O", 0.6341, 0.7402, 0.9157], ["N", 0.252, 0.1952, 0.6361], ["N", 0.0884, 0.3161, 0.8354], ["N", 0.4069, 0.7313, 0.3636], ["Al", 0.9853, 0.0575, 0.3299], ["Al", 0.081, 0.8677, 0.3838], ["Al", 0.7556, 0.3544, 0.6629], ["N", 0.7613, 0.1817, 0.669], ["N", 0.5497, 0.2465, 0.8651], ["Al", 0.591, 0.3658, 0.5673], ["N", 0.9301, 0.7277, 0.3478], ["N", 0.1726, 0.5724, 0.8762], ["N", 0.5348, 0.0324, 0.7447], ["O", 0.4044, 0.2409, 0.7228], ["O", 0.0627, 0.3691, 0.6375], ["N", 0.7715, 0.9538, 0.336], ["Al", 0.4231, 0.0257, 0.5462], ["N", 0.5785, 0.6183, 0.3544], ["H", 0.5772, 0.3184, 0.2079], ["H", 0.7226, 0.6367, 0.232], ["H", 0.6327, 0.8735, 0.1993], ["H", 0.982, 0.5426, 0.2454], ["H", 0.5465, 0.9187, 0.8812], ["H", 0.0814, 0.8785, 0.8817], ["H", 0.545, 0.1526, 0.8578], ["H", 0.2281, 0.2038, 0.9231]]}, "definitions": "The barrier for holes is the channel's valence edge less the insulator's, and that for electrons is the insulator's conduction edge less the channel's. By our own rule, the glass's valence edge passes over one filled level for every 20 anions, which in oxides usually puts it 0.2 to 0.7 eV under the highest, and with nitrogen can put it further. Its conduction edge passes over up to as many empty levels that are spread over fewer than ten atoms.", "run_times": ["r²SCAN and HSE06 on the channel in our DFT code, 2 runs (3 to 12 atoms): 22 to 28 s each on 16 vCPUs (AMD EPYC, Intel Xeon).", "melt, quench and vibrations of the glass with PET-MAD, 6 runs (135 atoms): 2,981 to 3,969 s each on 4 vCPUs (AMD EPYC).", "r²SCAN relaxation of the glass in our DFT code, 6 runs (135 atoms): 101 to 313 s each on 16 vCPUs (AMD EPYC, Intel Xeon).", "levels of the glass in our DFT code, once with HSE06 and twice with dielectric-dependent PBE0, 6 runs (135 atoms): 125 to 267 s each on 16 vCPUs (AMD EPYC).", "melt and quench of the film with PET-MAD, 16 runs (163 atoms): 945 to 3,179 s each on 4 vCPUs (AMD EPYC, Intel Xeon).", "relaxation of the sheet on the film with PET-MAD and D3, 16 runs (199 atoms): 283 to 2,265 s each on 4 vCPUs (AMD EPYC, Intel Xeon).", "r²SCAN+rVV10 relaxation of the stack in our DFT code, 16 runs (199 atoms): 60 to 195 s each on 16 vCPUs (AMD EPYC, Intel Xeon)."]}